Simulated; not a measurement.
{"formula": "Cu2UO2(PO4)2", "space_group": "C2/m", "property": "pair of antisites", "of": {"defect": "Cu and U on each other's sites", "ends_as": "another defect, in which an exchanged atom lies far from the site that it was given", "charge": 0}, "method": {"name": "r²SCAN supercell, relaxed in a fixed cell", "program": "dft", "known_error": "It wasn't checked against measurement; in our tests larger cells changed it by up to 0.52 eV, and may change it by more where the two atoms aren't neighbours or leave their sites."}, "notes": ["Two nearby atoms of unlike elements, from among Cu and U, were exchanged in an antiferromagnetic supercell of 90 atoms that repeats every 10.1 Å, and all atoms were relaxed in the fixed cell.", "Only the neutral defect was calculated, though in a crystal with a gap a charged one may cost less.", "The values leave out spin–orbit coupling.", "The remaining notes are on the crystal's structure and ground state.", "r²SCAN can choose the wrong magnetic order, or give one to a crystal that really has none."], "caution": "Some of these results are doubtful; see the notes after them.", "structure": {"cell": {"a": 14.124, "b": 5.775, "c": 5.036, "beta": 107.42}, "sites": [["Cu", "4e", 0.25, 0.25, 0], ["U", "2c", 0, 0, 0.5], ["P", "4i", 0.3502, 0, 0.5822], ["O", "4i", 0.0928, 0, 0.8365], ["O", "4i", 0.2796, 0, 0.276], ["O", "4i", 0.284, 0, 0.7806], ["O", "8j", 0.0878, 0.2815, 0.3671]], "relaxed_in": "r²SCAN", "starting_structure": "a calculated one from the Materials Project"}, "values": {"energy_to_exchange_two_nearby_atoms_eV": 4.45}, "ground_state": {"method": "r²SCAN", "program": "dft", "energy_above_hull_meV_per_atom": 0, "magnetic_order": "antiferromagnetic"}, "notes_on_the_results": {"notes": ["The pair is Cu–U (3.95 Å), whose exchange takes 4.45 eV.", "The exchanged U ends 1.6 Å and the exchanged Cu ends 0.9 Å from the site that it was given, so the energy is that of what the swap turns into, and not of a plain pair of antisites. The distances that shorten by 0.4 Å or more, to under 3.6 Å, are 1 O–U from 2.57 to 1.85 Å, 1 O–U from 3.33 to 2.26 Å, 1 O–U from 4.58 to 2.39 Å, 1 O–U from 3.35 to 2.52 Å, 1 Cu–U from 3.95 to 3.33 Å, 1 Cu–O from 2.57 to 2.11 Å and 6 more, which may include new bonds. In all, 1 U, 1 Cu and 1 O move by 0.8 to 1.6 Å.", "The exchanged atoms' moments: U +0.8 μB, against +0.0 on its own site; Cu +0.7 μB, against +0.7 on its own site. Each is counted in a sphere whose size follows the atom's shortest bond, so part of a change can come from that. It has a net moment of 2.00 μB. The crystal's gap in r²SCAN is 1.76 eV, and the swap leaves 3.0 electrons in it, about 0.7 eV above the valence band. Its empty levels lie down to about 0.2 eV under the conduction band, and further filled levels lie up to about 0.3 eV above the valence band.", "A learned potential (PET-OMat) finds the crystal itself ready to distort, which may be its own error, so DFT started from the undistorted crystal. Other minima weren't looked for, and one may be lower.", "The remaining notes are on the crystal's structure and ground state.", "Without a U, the gap in r²SCAN of a compound with moments on an open d shell can be several times too narrow."]}, "run_times": {"this_property": ["The learned potential PET-OMat, relaxations of a supercell with an antisite pair (90 atoms, 1 defect position): 91 s on 16 vCPUs (Intel Xeon).", "r²SCAN relaxation in a fixed cell, 2 runs (90 atoms, 9 k-points, spin-polarised): 2.4 min (6 steps) and 8.5 min (17 steps) on 16 vCPUs (Intel Xeon).", "r²SCAN single point, 6 runs (spin-polarised): from 7 s (30 atoms, 36 k-points) to 96 s (90 atoms, 12 k-points) on 16 vCPUs, summing to 6.0 min.", "Together these used 4.9 vCPU-hours.", "Its runs, timed or not, include those on the perfect crystal."]}}